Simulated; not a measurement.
{"material": "amorphous SiO₂/largely crystalline HfO₂ with an oxide layer of 75% Al and 25% W", "family": "dipole layers between amorphous silica and largely crystalline hafnia", "design": {"dopant": "W", "codopant": "Al", "share": 75}, "added_cations_1e14_per_cm2": {"Al": 5.44, "W": 1.81}, "method": "Learned potentials made this structure. NEP89 quenched the two films, and PET-MAD relaxed them, and then, with every mass set to 25 u, melted the middle of the stack at 5000 K, held it at 3200 K for 4.5 ps, cooled it to 1400 K in 9 ps and then to 100 K, and relaxed it. r²SCAN at 500 eV (PAW, Γ point, dipole correction) then relaxed it for up to 12 steps, towards 0.12 eV/Å. Atoms tagged 0 stayed where the potentials put them, and those tagged 2 moved as one body. The undoped stacks' and crystalline oxides' values were calculated beforehand in the DFT code, with the same PAW files. A threshold shift is the vacuum step of a blank, which is the same stack with a layer of HfO₂, less this stack's.", "check_against_measurements": "This method missed its check: for six elements, differences between mean shifts were 0.32 V off, where 0.25 was allowed and predicting no change gives 0.44. That supports a large change's direction, and not its size. The other quantities are unchecked. Measured with Al alone, in other stacks: +40 mV for each 10¹⁴/cm² (Suarez-Segovia et al., IEEE Electron Device Letters), and +0.12 V for 0.56 nm of its oxide (Zheng et al., IEEE Transactions on Electron Devices, 2022). No measured shift was compared for W.", "limits": "There is no silicon channel, gate metal or fixed charge, and the layer was put at the interface by hand. The potentials have no explicit long-range electrostatics. PET-MAD's energies favour large dipoles more than r²SCAN's do, so it probably exaggerates differences between layers. The slab's free faces can set its gap. The melt's height is fixed by an assumed volume for each oxide, which the added thickness mostly repeats.", "note": "This is one small glass. Its step scatters from glass to glass by 0.6 to 1.2 V, depending on the layer, so only the mean of many is a prediction. A state's shares are as the DFT code divides it among the atoms, and another division would give other shares.", "zero_of_the_shifts": "The blank only adds HfO₂ to HfO₂, which should shift nothing, yet its vacuum step lies 0.26 ± 0.05 V from that of the stack with no layer, for an unknown cause. So the zero of these shifts is unsure by about that much, and those from the blank were mostly more negative than the measured ones.", "threshold_shift_of_all_cells_V": {"mean": 0.065, "standard_error": 0.077, "cells": 125, "mean_from_the_stack_with_no_layer": 0.329}, "r2SCAN": {"vacuum_step_hafnia_less_silica_eV": -1.769, "slab_gap_eV": 3.398, "highest_filled_state_shares": {"O": 0.96, "Si": 0.01, "Hf": 0.02, "Al": 0.01, "W": 0.0}, "lowest_empty_state_shares": {"O": 0.4, "Si": 0.01, "Hf": 0.06, "Al": 0.01, "W": 0.53}, "threshold_shift_V": -0.008, "largest_force_left_eV_per_angstrom": 0.12, "dopants": {"Al": {"effective_coordination_number": 4.06, "oxygen_bond_angstrom": 1.799, "share_of_its_oxygens_on_Si": 0.36, "share_of_its_oxygens_on_Hf": 0.64}, "W": {"effective_coordination_number": 4.34, "oxygen_bond_angstrom": 1.82, "share_of_its_oxygens_on_Si": 0.22, "share_of_its_oxygens_on_Hf": 0.44}}, "Si_O_Si_bridges": 42, "oxygens_on_one_Si": 12, "O_O_bonds": 0}, "structure_from_the_learned_potentials": {"cell_angstrom": [10.5, 10.5, 30.0], "elements": "O O Si O Si Si Si O O O O Si O O O O O O O Si O Si O Si O Si Si O O Si O Si O O O O O Si O O Si O Si Si O O Si O O O O Si Si O O O Si O Si O O O O O O O O Si O Si Si O O O O O Hf O O Hf Hf Hf O O Hf O O O O O Hf O O Hf Hf Hf Hf O O O O O Hf O Hf O O O Hf O O O O O O O Hf Hf Hf Hf Hf O Hf Hf O O O O O O Hf O O Hf O O O Hf O O Hf O O O Al W Al Al O O O O W O Al Al Al O O O O O O O O O O", "tags": "10101110010010010110101010010010010000111011101000000100111001110110001011212111111121122221121212111121122121122222111111212111111121111221111111111111111111111111111", "positions_angstrom": [[3.528, 1.243, 10.295], [4.858, 1.587, 7.949], [4.99, 6.868, 9.863], [4.294, 5.002, 7.028], [0.3, 3.336, 11.844], [2.243, 1.345, 11.281], [5.938, 8.917, 14.554], [9.667, 4.363, 6.432], [8.791, 8.791, 8.575], [1.062, 0.317, 10.826], [9.619, 6.216, 8.095], [8.195, 3.984, 7.053], [4.348, 5.879, 11.004], [8.882, 0.385, 5.481], [7.023, 5.058, 6.697], [9.881, 4.066, 10.741], [2.601, 3.229, 6.216], [2.612, 0.947, 12.766], [5.368, 5.861, 13.446], [2.325, 1.642, 6.317], [4.406, 2.355, 17.8], [7.65, 1.052, 6.326], [1.798, 6.377, 14.502], [9.894, 7.629, 8.832], [5.387, 10.089, 15.464], [5.708, 5.776, 7.284], [1.197, 8.036, 6.556], [1.728, 3.977, 15.452], [0.794, 8.129, 8.153], [0.125, 5.529, 7.002], [5.703, 8.112, 10.579], [8.999, 10.402, 8.581], [2.305, 1.253, 7.92], [3.136, 4.588, 13.097], [0.942, 1.291, 5.574], [7.701, 0.554, 7.878], [5.988, 5.991, 8.872], [3.509, 1.893, 8.827], [9.463, 8.491, 14.67], [9.209, 5.995, 12.92], [4.518, 4.994, 12.367], [0.524, 9.231, 5.703], [8.707, 8.932, 13.325], [5.944, 5.856, 14.967], [1.703, 2.872, 11.183], [8.339, 3.732, 8.65], [1.866, 4.823, 14.067], [3.242, 3.494, 8.836], [4.696, 9.592, 7.393], [5.389, 7.23, 6.623], [7.774, 2.646, 6.274], [4.857, 0.524, 6.691], [4.173, 8.086, 7.3], [7.838, 5.553, 10.705], [3.883, 7.493, 8.794], [3.593, 0.827, 5.708], [8.321, 4.044, 10.239], [4.922, 9.021, 13.237], [8.767, 6.614, 11.516], [1.544, 5.079, 7.662], [6.196, 0.616, 5.793], [7.457, 2.882, 10.949], [5.275, 3.592, 12.05], [9.847, 7.276, 10.453], [0.556, 6.672, 5.935], [9.107, 0.436, 10.099], [0.764, 0.571, 16.917], [10.387, 0.167, 6.061], [2.803, 8.039, 6.44], [2.924, 4.26, 7.431], [10.058, 0.529, 11.396], [10.269, 0.291, 7.671], [5.056, 2.778, 21.246], [8.477, 0.902, 21.742], [6.117, 4.548, 22.696], [2.522, 9.787, 18.226], [1.842, 6.295, 23.672], [5.08, 6.305, 21.246], [0.112, 1.817, 20.109], [2.151, 6.195, 19.534], [4.037, 8.433, 17.943], [1.565, 9.563, 19.98], [7.697, 2.707, 20.132], [8.593, 8.152, 21.701], [9.528, 1.046, 23.45], [9.368, 6.21, 18.343], [9.914, 5.971, 15.792], [6.116, 1.048, 22.703], [8.314, 2.796, 23.797], [3.172, 8.046, 23.634], [7.005, 6.301, 22.077], [7.528, 9.705, 19.954], [1.537, 9.936, 14.572], [1.843, 9.792, 23.676], [4.132, 8.019, 21.828], [7.006, 2.797, 22.078], [1.536, 3.108, 20.109], [8.312, 6.29, 23.793], [8.257, 8.398, 17.702], [9.512, 3.573, 15.307], [0.659, 4.848, 19.978], [3.198, 8.099, 16.253], [9.529, 4.547, 23.437], [7.547, 2.294, 13.589], [3.683, 0.14, 14.15], [3.168, 1.044, 23.623], [0.091, 2.788, 22.734], [1.566, 5.969, 17.501], [7.006, 9.798, 22.081], [8.485, 4.556, 21.65], [0.675, 7.658, 19.963], [8.311, 9.792, 23.803], [0.09, 6.294, 22.737], [0.09, 9.792, 22.746], [6.115, 8.048, 22.704], [0.803, 4.541, 24.51], [4.152, 4.559, 21.816], [4.074, 1.066, 21.748], [4.747, 4.489, 17.935], [8.321, 4.618, 19.396], [8.407, 2.143, 16.237], [5.048, 1.415, 13.497], [9.528, 8.046, 23.446], [2.602, 1.349, 17.786], [3.17, 4.548, 23.622], [3.185, 8.113, 19.908], [9.305, 0.551, 15.243], [2.52, 9.798, 21.785], [10.02, 1.941, 12.196], [3.337, 4.431, 19.779], [0.323, 4.345, 16.85], [5.012, 9.812, 21.252], [0.802, 1.046, 24.519], [8.893, 1.064, 19.731], [10.098, 9.821, 19.578], [1.573, 3.038, 18.028], [2.631, 6.266, 21.755], [1.841, 2.793, 23.67], [0.801, 8.041, 24.518], [2.758, 1.181, 19.878], [9.12, 7.914, 19.704], [5.006, 5.126, 16.062], [7.671, 6.459, 20.17], [2.613, 2.87, 21.842], [9.364, 7.238, 16.86], [0.181, 9.933, 15.665], [6.191, 9.141, 11.841], [5.221, 1.045, 16.664], [5.506, 9.961, 17.898], [0.392, 8.281, 16.663], [6.079, 7.508, 15.303], [8.165, 0.725, 17.834], [6.375, 2.067, 12.355], [7.261, 9.512, 13.806], [1.783, 7.087, 16.088], [9.062, 5.126, 14.457], [7.233, 9.763, 18.199], [6.496, 0.362, 11.578], [7.951, 8.003, 12.114], [9.197, 3.369, 17.858], [6.53, 4.59, 18.585], [4.086, 6.436, 18.34], [6.514, 2.077, 16.162], [3.479, 0.946, 15.983], [0.596, 4.266, 13.14], [7.416, 5.271, 14.988], [9.641, 9.92, 12.489]]}, "structure_after_r2SCAN": {"cell_angstrom": [10.5, 10.5, 30.0], "elements": "O O Si O Si Si Si O O O O Si O O O O O O O Si O Si O Si O Si Si O O Si O Si O O O O O Si O O Si O Si Si O O Si O O O O Si Si O O O Si O Si O O O O O O O O Si O Si Si O O O O O Hf O O Hf Hf Hf O O Hf O O O O O Hf O O Hf Hf Hf Hf O O O O O Hf O Hf O O O Hf O O O O O O O Hf Hf Hf Hf Hf O Hf Hf O O O O O O Hf O O Hf O O O Hf O O Hf O O O Al W Al Al O O O O W O Al Al Al O O O O O O O O O O", "tags": "10101110010010010110101010010010010000111011101000000100111001110110001011212111111121122221121212111121122121122222111111212111111121111221111111111111111111111111111", "positions_angstrom": [[3.596, 1.214, 10.276], [4.858, 1.587, 7.949], [5.004, 6.873, 9.837], [4.294, 5.002, 7.028], [0.393, 3.353, 11.753], [2.325, 1.356, 11.27], [6.04, 8.953, 14.468], [9.667, 4.363, 6.432], [8.791, 8.791, 8.575], [1.177, 0.26, 10.899], [9.619, 6.216, 8.095], [8.195, 3.984, 7.053], [4.394, 5.862, 10.96], [8.882, 0.385, 5.481], [7.023, 5.058, 6.697], [9.955, 4.1, 10.681], [2.601, 3.229, 6.216], [2.748, 1.125, 12.771], [5.585, 5.858, 13.285], [2.325, 1.642, 6.317], [4.625, 2.553, 17.574], [7.65, 1.052, 6.326], [2.025, 6.444, 14.277], [9.894, 7.629, 8.832], [5.4, 10.037, 15.43], [5.708, 5.776, 7.284], [1.197, 8.036, 6.556], [1.877, 4.057, 15.313], [0.794, 8.129, 8.153], [0.125, 5.529, 7.002], [5.765, 8.112, 10.5], [8.999, 10.402, 8.581], [2.305, 1.253, 7.92], [3.316, 4.528, 13.022], [0.942, 1.291, 5.574], [7.701, 0.554, 7.878], [5.988, 5.991, 8.872], [3.509, 1.893, 8.827], [9.496, 8.46, 14.688], [9.353, 6.104, 12.833], [4.672, 4.959, 12.284], [0.524, 9.231, 5.703], [8.757, 8.965, 13.346], [6.125, 5.9, 14.813], [1.754, 2.854, 11.046], [8.339, 3.732, 8.65], [2.026, 4.868, 13.92], [3.242, 3.494, 8.836], [4.696, 9.592, 7.393], [5.389, 7.23, 6.623], [7.774, 2.646, 6.274], [4.857, 0.524, 6.691], [4.173, 8.086, 7.3], [7.88, 5.571, 10.702], [3.883, 7.493, 8.794], [3.593, 0.827, 5.708], [8.39, 4.069, 10.224], [5.077, 9.047, 13.122], [8.787, 6.676, 11.476], [1.544, 5.079, 7.662], [6.196, 0.616, 5.793], [7.605, 2.873, 10.948], [5.429, 3.553, 11.986], [9.862, 7.338, 10.442], [0.556, 6.672, 5.935], [9.205, 0.422, 10.095], [0.962, 0.805, 16.692], [10.387, 0.167, 6.061], [2.803, 8.039, 6.44], [2.924, 4.26, 7.431], [10.155, 0.514, 11.394], [10.269, 0.291, 7.671], [5.367, 3.016, 20.944], [8.799, 1.133, 21.438], [6.422, 4.781, 22.396], [2.742, 10.009, 17.968], [2.147, 6.527, 23.373], [5.379, 6.537, 20.948], [0.492, 1.872, 19.868], [2.417, 6.422, 19.263], [4.252, 8.662, 17.607], [1.803, 9.772, 19.722], [7.99, 2.912, 19.854], [8.909, 8.357, 21.391], [9.832, 1.279, 23.151], [9.582, 6.384, 17.993], [10.199, 6.098, 15.554], [6.42, 1.28, 22.403], [8.618, 3.028, 23.497], [3.477, 8.279, 23.334], [7.31, 6.533, 21.778], [7.815, 9.946, 19.69], [1.642, 9.983, 14.388], [2.147, 10.024, 23.376], [4.431, 8.258, 21.527], [7.311, 3.03, 21.778], [1.772, 3.326, 19.911], [8.616, 6.523, 23.493], [8.437, 8.582, 17.429], [9.697, 3.688, 15.129], [0.905, 5.056, 19.73], [3.31, 8.306, 15.958], [9.834, 4.779, 23.138], [7.716, 2.298, 13.573], [3.764, 0.139, 14.074], [3.473, 1.277, 23.324], [0.396, 3.021, 22.434], [1.808, 6.128, 17.276], [7.31, 10.031, 21.781], [8.779, 4.783, 21.35], [0.946, 7.863, 19.688], [8.616, 10.025, 23.504], [0.395, 6.526, 22.437], [0.394, 10.025, 22.446], [6.42, 8.281, 22.405], [1.107, 4.774, 24.21], [4.462, 4.791, 21.533], [4.379, 1.296, 21.441], [4.942, 4.658, 17.74], [8.549, 4.824, 19.1], [8.566, 2.232, 15.92], [5.225, 1.365, 13.443], [9.832, 8.279, 23.146], [2.827, 1.588, 17.597], [3.475, 4.781, 23.322], [3.453, 8.34, 19.606], [9.466, 0.592, 15.018], [2.822, 10.008, 21.496], [10.127, 1.954, 12.154], [3.596, 4.651, 19.522], [0.509, 4.514, 16.705], [5.318, 10.04, 20.965], [1.107, 1.279, 24.22], [9.206, 1.287, 19.419], [10.349, 9.991, 19.231], [1.802, 3.254, 17.852], [2.929, 6.494, 21.464], [2.146, 3.026, 23.371], [1.106, 8.273, 24.218], [3.108, 1.414, 19.638], [9.397, 8.101, 19.367], [5.15, 5.146, 15.839], [7.931, 6.678, 19.867], [2.937, 3.105, 21.569], [9.488, 7.447, 16.446], [0.363, 10.084, 15.567], [6.296, 9.145, 11.723], [5.392, 1.175, 16.495], [5.728, 10.223, 17.768], [0.592, 8.429, 16.503], [6.189, 7.534, 15.184], [8.444, 0.884, 17.548], [6.533, 2.04, 12.333], [7.393, 9.629, 13.895], [1.955, 7.198, 15.841], [9.255, 5.22, 14.33], [7.465, 9.973, 17.96], [6.674, 0.352, 11.524], [7.94, 8.055, 12.128], [9.44, 3.478, 17.672], [6.74, 4.782, 18.337], [4.313, 6.668, 18.028], [6.681, 2.148, 15.951], [3.658, 1.113, 15.801], [0.747, 4.332, 12.992], [7.626, 5.395, 14.91], [9.723, 9.895, 12.483]]}, "run_times": ["melt and quench of 2 cells with the learned potential PET-MAD, 64 runs (167 atoms): 2,477 to 5,431 s each on 4 vCPUs (AMD EPYC, Intel Xeon).", "r²SCAN relaxation, 128 runs (167 atoms): 90 to 1,024 s each on 16 vCPUs (AMD EPYC, Intel Xeon).", "HSE06 single point, 4 runs (167 atoms): 403 to 511 s each on 16 vCPUs (AMD EPYC)."]}